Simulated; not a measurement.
{"property": "energy of a planar fault", "host": "ZnS", "host_structure": "zinc-blende", "fault": "antiphase boundary on (1 1 0)", "condition": "+3% of normal strain", "series": ["The antiphase boundary on (1 1 0) in zinc-blende ZnS, by normal strain"], "definition": "The energy is the excess over the perfect crystal, for each unit of the fault's area. The two elements change places across the boundary, so that as built like atoms bond, as many of each. As it relaxed, its two sides moved 0.8 Å sideways from the ideal structure's. The strain lies along the normal, with the plane's lattice held, and the crystal free to shear. Every functional's energy is at r²SCAN's constant normal stress, and counts the work done against that, which is most of the strain's effect, so their agreement on it says little.", "method": "r²SCAN, with plane waves and PAW, in a periodic cell of 64 atoms with no vacuum, and two boundaries in its 63 Å. Its structure was searched for in the unstrained neutral crystal. The learned potential PET-MAD relaxed 4 shaken starts. None of those settled as this fault. r²SCAN relaxed the ideal structure and a shake of the best, with the atoms and the cell's third vector free. No atom was added or removed. The best was then shaken and relaxed again with the normal strain, so a quite different form that this favours would be missed. The plane waves faded out smoothly about a cutoff of 360 eV, with Gaussian smearing of 0.01 eV, and energies are taken to zero width. It was relaxed on 7×5×1 k-points, and its energy is on 12×9×1. The DFT code's search for lower electronic states ran on each final structure, and included magnetic ones. HSE06, PBEsol and LDA repeated it as single points on r²SCAN's structures, at 300, 300 and 300 eV. The structures were scaled by 0.994 for PBEsol and 0.983 for LDA, which brings the pure host to that functional's own volume. HSE06 took the coarser mesh, and its energies add r²SCAN's change from that to the finer one. TASK gave band edges alone. There is no spin–orbit coupling, and no vibration or temperature. Neighbours are listed out to 2.85 Å, or to 1.22 times the nearest one's distance if that is more.", "known_errors": "Boundaries of this sort haven't been checked against measurements. Cells half as long again moved 14 faults' energies by 1.2 mJ/m² (0.5%) on average, and at most by 9 (2.5%). A search with about three times the starts changed none of 19 boundaries drawn at random. The effect of strain or of carriers hasn't been checked against measurements.", "doubts": ["Some of these results are doubtful; see the notes after them."], "fault_energy_mJ_per_m2": {"r2SCAN": 2483, "HSE06": 2507, "PBEsol": 2271, "LDA": 2348}, "agreement": "The methods agree on the sign. They span 236, or 10% of their mean size.", "band_edges": {"about": "These are one-electron levels of the repeated cell, with no exciton. Each shift is from the perfect crystal's edge, aligned by the atoms' potentials midway between faults, and a narrowing over the gap means that the bands overlap. r²SCAN looked for the edges at the crystal's valleys and along lines of the plane's zone, and the other functionals took its best k-points, which are in the cell's first two reciprocal vectors. A share is a level's within 4 Å of a fault's middle, where 25% of the atoms lie. A level that the fault binds weakly or repels depends on the faults' spacing. A shift away from the gap comes from the repetition, and a lone fault has none. Against 12 measured falls of an exciton's energy at stacking faults, HSE06's narrowing had a median error of 23% (0.03 eV). It was within 15% for six of seven faults in 4H-SiC and 78% too large for the (4,1) fault, and 31 to 52% too small in GaN, ZnO and GaAs. Other boundaries' levels weren't checked. Cells half as long again moved five narrowings by 0.02 eV (14%) on average, and more than doubled 3C-SiC's, which is polar.", "HSE06": {"perfect_gap_eV": 3.162, "narrowing_eV": 1.769, "last_filled_level": {"shift_eV": 1.372, "share_near_a_fault": 0.96, "k_in_the_plane": [0.5, 0.0]}, "first_empty_level": {"shift_eV": -0.397, "share_near_a_fault": 0.63, "k_in_the_plane": [0.0, 0.0]}}, "r2SCAN": {"perfect_gap_eV": 2.502, "narrowing_eV": 1.567, "last_filled_level": {"shift_eV": 1.092, "share_near_a_fault": 0.95, "k_in_the_plane": [0.5, 0.0]}, "first_empty_level": {"shift_eV": -0.476, "share_near_a_fault": 0.67, "k_in_the_plane": [0.0, 0.0]}}, "TASK": {"perfect_gap_eV": 3.683, "narrowing_eV": 2.219, "last_filled_level": {"shift_eV": 1.193, "share_near_a_fault": 0.96, "k_in_the_plane": [0.5, 0.0]}, "first_empty_level": {"shift_eV": -1.027, "share_near_a_fault": 0.84, "k_in_the_plane": [0.0, 0.0]}}, "agreement_on_the_narrowing": "The methods agree on the sign. They span 0.652, or 35% of their mean size."}, "at_the_fault_r2SCAN": {"energy_for_each_cell_of_the_plane_meV": 3184.0, "area_of_that_cell_ang2": 20.55, "on_the_coarser_mesh_mJ_per_m2": 2483, "expansion_along_the_normal_ang": 0.168, "nearest_inequivalent_atoms": [{"element": "Zn", "height_ang": -5.03, "neighbours_ang": "1 S at 2.342, 2 S at 2.349, 1 S at 2.356", "bader_charge_e": 0.96}, {"element": "S", "height_ang": -4.95, "neighbours_ang": "2 Zn at 2.349, 1 Zn at 2.379, 1 Zn at 2.387", "bader_charge_e": -0.97}, {"element": "S", "height_ang": -3.09, "neighbours_ang": "2 Zn at 2.325, 1 Zn at 2.342, 1 Zn at 2.398", "bader_charge_e": -0.97}, {"element": "Zn", "height_ang": -3.0, "neighbours_ang": "2 S at 2.325, 1 S at 2.387, 1 S at 2.516", "bader_charge_e": 0.97}, {"element": "S", "height_ang": -1.0, "neighbours_ang": "1 S at 2.131, 2 Zn at 2.474, 1 Zn at 2.516", "bader_charge_e": -0.53}, {"element": "Zn", "height_ang": -0.89, "neighbours_ang": "1 Zn at 2.324, 1 S at 2.398, 2 S at 2.474", "bader_charge_e": 0.53}]}, "perfect_crystal_r2SCAN": {"space_group": "F-43m (216)", "unstrained_cell_to_which_the_indices_refer": {"a_ang": 5.39, "b_ang": 5.39, "c_ang": 5.39, "alpha": 90.0, "beta": 90.0, "gamma": 90.0}, "bulk_modulus_at_fixed_shape_and_sites_GPa": 79, "unstrained_gap_eV": 2.71, "stress_xx_yy_zz_GPa_tension_positive": [1.0, 1.8, 3.8], "atoms": [{"element": "Zn", "neighbours_ang": "2 S at 2.349, 2 S at 2.367", "bader_charge_e": 0.97}, {"element": "S", "neighbours_ang": "2 Zn at 2.349, 2 Zn at 2.367", "bader_charge_e": -0.97}]}, "structure_r2SCAN": {"space_group": "Pnnm (58)", "cell_ang": [[3.812, 0.0, 0.0], [0.0, 5.39, 0.0], [0.0, 0.0, 63.149]], "atoms_ang": ["Zn 1.905 3.111 0.819", "S 0.000 4.485 0.814", "Zn 0.000 0.417 2.776", "S 1.905 1.790 2.782", "Zn 1.905 3.111 4.748", "S 0.000 4.484 4.737", "Zn 0.000 0.417 6.694", "S 1.905 1.791 6.715", "Zn 1.905 3.111 8.688", "S 0.000 4.483 8.650", "Zn 0.000 0.420 10.597", "S 1.905 1.792 10.669", "Zn 1.905 3.165 12.622", "S 0.000 4.494 12.534", "Zn 0.000 0.071 14.728", "S 1.905 1.645 14.626", "S 1.905 2.404 16.618", "Zn 0.000 3.977 16.517", "S 0.000 -0.445 18.711", "Zn 1.905 0.884 18.622", "S 1.905 2.256 20.576", "Zn 0.000 3.629 20.648", "S 0.000 -0.434 22.595", "Zn 1.905 0.938 22.556", "S 1.905 2.258 24.529", "Zn 0.000 3.631 24.551", "S 0.000 -0.436 26.508", "Zn 1.905 0.938 26.496", "S 1.905 2.258 28.462", "Zn 0.000 3.632 28.469", "S 0.000 -0.436 30.430", "Zn 1.905 0.937 30.426", "S 1.905 2.259 32.389", "Zn 0.000 3.632 32.393", "S 0.000 -0.437 34.357", "Zn 1.905 0.937 34.350", "S 1.905 2.260 36.311", "Zn 0.000 3.633 36.323", "S 0.000 -0.438 38.290", "Zn 1.905 0.936 38.268", "S 1.905 2.261 40.224", "Zn 0.000 3.633 40.263", "S 0.000 -0.439 42.243", "Zn 1.905 0.933 42.171", "S 1.905 2.250 44.108", "Zn 0.000 3.579 44.197", "S 0.000 -0.291 46.201", "Zn 1.905 1.282 46.302", "Zn 1.905 2.766 48.091", "S 0.000 4.340 48.193", "Zn 0.000 0.470 50.197", "S 1.905 1.799 50.285", "Zn 1.905 3.115 52.222", "S 0.000 4.487 52.150", "Zn 0.000 0.416 54.131", "S 1.905 1.788 54.169", "Zn 1.905 3.112 56.125", "S 0.000 4.486 56.104", "Zn 0.000 0.416 58.071", "S 1.905 1.789 58.082", "Zn 1.905 3.112 60.043", "S 0.000 4.485 60.037", "Zn 0.000 0.416 62.000", "S 1.905 1.790 62.005"]}, "notes_on_the_results": {"doubts": ["This boundary is only metastable. "]}, "run_times": ["r²SCAN relaxation of the perfect crystal, in the DFT code (2 atoms): 7 s on 8 vCPUs (AMD EPYC).", "a search of a boundary's structures on the learned potential PET-MAD (64 atoms): 38 s on 16 vCPUs (AMD EPYC).", "r²SCAN relaxation of a fault, with single points of it and of the perfect crystal, in the DFT code (64 atoms): 971 s on 16 vCPUs (AMD EPYC 9755).", "r²SCAN relaxation of a fault under its strain or carriers, with single points of it and of the perfect crystal, in the DFT code (64 atoms): 920 s on 16 vCPUs (Intel Xeon).", "HSE06 single points on r²SCAN's structures, in the DFT code (64 atoms): 1,070 s on 16 vCPUs (Intel Xeon).", "PBEsol search for the perfect crystal's volume, in the DFT code (2 atoms): 4 s on 8 vCPUs (AMD EPYC).", "PBEsol single points on r²SCAN's structures, in the DFT code (64 atoms): 100 s on 16 vCPUs (AMD EPYC).", "LDA search for the perfect crystal's volume, in the DFT code (2 atoms): 4 s on 8 vCPUs (AMD EPYC).", "LDA single points on r²SCAN's structures, in the DFT code (64 atoms): 344 s on 16 vCPUs (Intel Xeon).", "TASK single points on r²SCAN's structures, in the DFT code (64 atoms): 293 s on 32 vCPUs (AMD EPYC)."]}